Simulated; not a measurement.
{"formula": "Fe2SbCl8", "space_group": "C2/m", "property": "Mössbauer parameters", "of": {"nucleus": "121Sb"}, "method": {"name": "r²SCAN+rVV10", "program": "dft", "known_error": "In our tests its isomer shifts missed 16 measured ones by 0.5 mm/s on average, and its quadrupole couplings missed 83 measured ones of various elements, three of them Sb's, by 10% in the median."}, "notes": ["The parameters are for atoms at rest. Velocities are for the γ ray of 37.13 keV. They are calculated without the U, on the structure and in the magnetic order that r²SCAN+U+rVV10 gave. The coupling is eQVzz, for the ground level's tabulated quadrupole moment Q of −543 mb (Stone, IAEA, INDC(NDS)-0833, 2021).", "The hyperfine field rests on the calculated magnetic order, leaves out its orbital and dipolar parts, and isn't given as a value. At Sb in Pd₂MnSb it was 15% too large (Phys. Rev. C 13, OSTI 7362589).", "The isomer shift is against InSb, from the density at the nucleus by a straight line that is fitted to the measured shifts of 16 sites. In our tests that line put InSb itself at +0.47 mm/s, and not at zero. How well it ranks similar crystals hasn't been tested.", "Spin–orbit coupling is left out, which can move the gradients at and beside Sb. In our tests it moved some heavy elements' by next to nothing, and Bi's in Bi₂Se₃ by over half.", "The gradients are those of the magnetic state, whose order, uneven filling of the orbitals or slight distortion can give a site a gradient or an asymmetry that the structure's symmetry forbids.", "The remaining notes are on the crystal's structure and ground state.", "In our tests on five chlorides and bromides, the gap in r²SCAN with a U was up to 1.5 eV too narrow.", "r²SCAN+U+rVV10 can choose the wrong magnetic order, or give one to a crystal that really has none."], "caution": "The crystal's structure or ground state is in some doubt; see the notes after the results.", "structure": {"cell": {"a": 12.993, "b": 7.312, "c": 6.219, "beta": 94.71}, "sites": [["Fe", "4i", 0.1872, 0, 0.6125], ["Sb", "2a", 0, 0, 0], ["Cl", "4i", 0.1768, 0, 0.2422], ["Cl", "4i", 0.3485, 0, 0.7358], ["Cl", "8j", 0.0874, 0.2295, 0.749]], "relaxed_in": "r²SCAN+U+rVV10 (U = 2.5 eV on Fe)", "starting_structure": "a calculated one from the Alexandria database"}, "values": {"sites": {"Sb": {"isomer_shift_mm_per_s": -9.81, "quadrupole_coupling_mm_per_s": 2.69, "Vzz_1e21_V_per_m2": -6.15, "asymmetry": 0.13, "Vzz_axis": "at 40° to its shortest bond (to Cl)", "contact_hyperfine_field_T": null}}}, "ground_state": {"method": "r²SCAN+U+rVV10", "program": "dft", "energy_above_hull_meV_per_atom": 129, "magnetic_order": "antiferromagnetic"}, "notes_on_the_results": {"notes": ["At Sb the calculation gives a contact hyperfine field of size 68.4 T.", "By Löwdin's projections, Sb's valence shell holds 1.93 s and 1.93 p electrons, of which the p orbital along the axis of Vzz holds 0.68 electrons, and the two across it 0.63 each on average. These counts move charge from anions to cations, so they compare only between sites with like neighbours, and to about 0.03 electron. In our tests an imbalance of under 0.2 electron followed the gradient poorly. In a few test crystals an s electron was worth about −19 mm/s of shift, and a p electron +1.", "The remaining notes are on the crystal's structure and ground state.", "The electrons with a U may settle in several states, and this is the lowest that a search found in this cell."]}, "run_times": {"this_property": ["r²SCAN+rVV10 single point, 3 runs (22 atoms, spin-polarised): from 25 s to 90 s (both of those: 60 k-points) on 16 vCPUs, summing to 3.0 min.", "r²SCAN+rVV10 single point with electric field gradients (22 atoms, 60 k-points, spin-polarised): 24 s on 16 vCPUs (AMD EPYC).", "Together these used 55 vCPU-minutes."]}}